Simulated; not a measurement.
{"series": "Selective deposition: each precursor on Mo(110), with half a layer of O in threefold hollows (2×1)", "what_changes": "the precursor", "about": "These values are gathered from the members' own records, and the series may have further members that aren't given here. A pair of members is compared in the methods that have both. The methods disagree on it if two put it in opposite orders, each by more than any stated margin, and it's otherwise too close to tell if one is within that margin. Signs are counted likewise. A percentage is null where the mean size is within the margin. Agreement between methods doesn't show that they're right.", "quantities": [{"quantity": "the whole molecule's adsorption energy, in eV", "methods_and_checks": ["Plane-wave PAW DFT on slabs in the DFT code. Learned potentials proposed the structures, r²SCAN+rVV10 converged them, and any other method is a single point on those. Energies have no zero-point terms. The fastest of the searched reactions is taken for each member, by transition-state theory at 250 °C and 10 Pa, so its sort can change along the series. No rate can exceed the gas's collisions with a site. A star marks what is bound to the surface, and an amorphous face is one small patch, whose sites may not be typical. A product can fall back until its by-product leaves, or until a further step uses it up, which is assumed to take a second. An H atom that splits off an arriving molecule on a metal is assumed not to return. This method's transition states missed our check against measurements: r²SCAN+rVV10 put 18 of 19, mostly of small molecules on silicon and metals, lower against the gas than experiments do, and was off by 0.38 eV on average (76% of their mean size, or 3.7 decades in a rate at 250 °C), and rev-vdW-DF2 by 0.30 eV (59%). A second check judged r²SCAN+rVV10's mean errors by pass marks that we fixed beforehand. Its measurements are mostly of small molecules, and its desorptions mostly of weakly bound ones, near 200 K. The 55 free-energy barriers to desorption from metals were 22% off, mostly too high, which passes, but is no better than guessing one value for all (rev-vdW-DF2 was 30% off, mostly too low, and misses). Without Au and Ag r²SCAN+rVV10's error is 32%, which would miss. The 31 on bare oxides and graphite were 18% off, which passes (rev-vdW-DF2 was 29% off, and misses). The 20 prefactors of desorption were 1.5 decades off, mostly too high, which only just passes, but is no better than guessing one value for all. The 16 free-energy barriers to a first reaction on metals were 26% off, mostly too low, which misses (rev-vdW-DF2 was 26% off, mostly too low, and misses). The 14 free-energy barriers to a layer's decomposition on metals were 51% off, mostly too high, which misses, and is no better than guessing one value for all (rev-vdW-DF2 was 50% off, and misses). The worst was four times too high, in a perfect layer that left its fragments no free site, and 3 more layers gave no value. The 10 chances that a precursor reacts at a collision were 4.2 decades off, too high in 8, which misses, and is no better than guessing one value for all (rev-vdW-DF2 was 4.0 decades off, too high in 8, and misses). About half of those references are our estimates from the dose that saturates a face, whereas the calculation is for its best site. The 12 chances that H₂ or CH₄ reacts at a collision with a metal were 1.6 decades off, too high in 12, which passes (rev-vdW-DF2 was 1.0 decades off, too high in 10, and passes). The 43 full layers' densities were 27% off, which misses. On metals the outcome was right for 42 of 43 molecules that react on heating, and 18 of 27 that leave whole, which misses. Another 5 of its slowest cases hadn't ended. No rate was checked for a precursor of Mo, Ru or Hf, on a native oxide, or for any precursor on a layer. These are calculated steps on ideal slabs, and no forecast of whether or where a film grows, even where the methods agree. A rule that we built on such steps called 22 of 50 published cases of selective deposition rightly (44%), where always saying “no selectivity” gets 25."], "members": [{"member": "Hf(NEtMe)₄ [tetrakis(ethylmethylamido)hafnium]", "note": "The bound molecule comes within 2.7 Å of its periodic image, so its energy includes that contact. The bound molecule has a bond far longer than in the gas (Hf–N, by 21%), so it's only loosely called whole.", "r²SCAN+rVV10": -3.12, "rev-vdW-DF2": -2.53, "optB88-vdW": -2.88}, {"member": "Hf(NMe₂)₄ [tetrakis(dimethylamido)hafnium]", "note": "The bound molecule has a bond far longer than in the gas (Hf–N, by 20%), so it's only loosely called whole.", "r²SCAN+rVV10": -3.36, "rev-vdW-DF2": -2.77, "optB88-vdW": -3.05}, {"member": "HfCl₄ [hafnium tetrachloride]", "r²SCAN+rVV10": -2.45, "rev-vdW-DF2": -2.05, "optB88-vdW": -2.2}, {"member": "HfCp(NMe₂)₃ [(cyclopentadienyl)tris(dimethylamido)hafnium]", "note": "The bound molecule comes within 2.7 Å of its periodic image, so its energy includes that contact.", "r²SCAN+rVV10": -1.99, "rev-vdW-DF2": -1.48, "optB88-vdW": -1.75}, {"member": "Mo(CO)₆ [hexacarbonylmolybdenum]", "r²SCAN+rVV10": -0.89, "rev-vdW-DF2": -0.52, "optB88-vdW": -0.56}, {"member": "MoCl₅ [molybdenum pentachloride]", "note": "The face has rearranged under the bound molecule, in that 2 of its Mo–O bonds parted. The binding includes that, and no barrier to it was searched for. The bound molecule has a bond far longer than in the gas (Mo–Cl, by 26%), so it's only loosely called whole.", "r²SCAN+rVV10": -3.36, "rev-vdW-DF2": -2.67, "optB88-vdW": -2.77}, {"member": "MoF₆ [molybdenum hexafluoride]", "note": "The face has rearranged under the bound molecule, in that 2 of its Mo–O bonds parted. The binding includes that, and no barrier to it was searched for.", "r²SCAN+rVV10": -2.33, "rev-vdW-DF2": -1.51, "optB88-vdW": -1.73}, {"member": "MoOCl₄ [tetrachlorooxomolybdenum]", "note": "The bound molecule has a bond far longer than in the gas (Mo–Cl, by 27%), so it's only loosely called whole. The search for poses also met a reacted state (MoOCl₄ → MoOCl₂* + Cl* + Cl*) at about -4.5 eV in r²SCAN+rVV10, below the bound molecule and every product on the surface that is given. No path to it is given, so the molecule may be held more firmly than these values and rates suggest.", "r²SCAN+rVV10": -3.36, "rev-vdW-DF2": -2.53, "optB88-vdW": -2.67}, {"member": "MoO₂Cl₂ [dichlorodioxomolybdenum]", "note": "The bound molecule has a bond far longer than in the gas (Mo–O, by 23%), so it's only loosely called whole.", "r²SCAN+rVV10": -2.54, "rev-vdW-DF2": -2.13, "optB88-vdW": -2.18}, {"member": "Ru(EtCp)₂ [bis(ethylcyclopentadienyl)ruthenium]", "r²SCAN+rVV10": -1.14, "optB88-vdW": -1.17}, {"member": "Ru(dmbd)(CO)₃ [tricarbonyl(2,3-dimethylbutadiene)ruthenium]", "note": "The face has rearranged under the bound molecule, in that 4 of its Mo–O bonds parted. The binding includes that, and no barrier to it was searched for.", "r²SCAN+rVV10": -2.36, "rev-vdW-DF2": -1.99, "optB88-vdW": -1.96}, {"member": "Ru(tmm)(CO)₃ [tricarbonyl(trimethylenemethane)ruthenium]", "note": "The lowest pose, at -1.82 eV in r²SCAN+rVV10, has one of the molecule's own bonds open. It isn't taken as the bound molecule, as a reaction's path opens such a bond on its way. That can be easy, and a molecule that settles in that pose is held more firmly, and may face higher barriers, than is given.", "r²SCAN+rVV10": -1.01, "rev-vdW-DF2": -0.69, "optB88-vdW": -0.71}, {"member": "RuCp₂ [bis(cyclopentadienyl)ruthenium]", "r²SCAN+rVV10": -0.84, "rev-vdW-DF2": -0.67, "optB88-vdW": -0.81}, {"member": "RuO₄ [ruthenium tetroxide]", "note": "The face has rearranged under the bound molecule, in that 2 of its Mo–O bonds parted. The binding includes that, and no barrier to it was searched for. The bound molecule has a bond far longer than in the gas (Ru–O, by 22%), so it's only loosely called whole.", "r²SCAN+rVV10": -7.18, "rev-vdW-DF2": -6.35, "optB88-vdW": -6.4}]}, {"quantity": "the energy of the fastest reaction's top, from the reactants, in eV", "methods_and_checks": ["Plane-wave PAW DFT on slabs in the DFT code. Learned potentials proposed the structures, r²SCAN+rVV10 converged them, and any other method is a single point on those. Energies have no zero-point terms. The fastest of the searched reactions is taken for each member, by transition-state theory at 250 °C and 10 Pa, so its sort can change along the series. No rate can exceed the gas's collisions with a site. A star marks what is bound to the surface, and an amorphous face is one small patch, whose sites may not be typical. A product can fall back until its by-product leaves, or until a further step uses it up, which is assumed to take a second. An H atom that splits off an arriving molecule on a metal is assumed not to return. This method's transition states missed our check against measurements: r²SCAN+rVV10 put 18 of 19, mostly of small molecules on silicon and metals, lower against the gas than experiments do, and was off by 0.38 eV on average (76% of their mean size, or 3.7 decades in a rate at 250 °C), and rev-vdW-DF2 by 0.30 eV (59%). A second check judged r²SCAN+rVV10's mean errors by pass marks that we fixed beforehand. Its measurements are mostly of small molecules, and its desorptions mostly of weakly bound ones, near 200 K. The 55 free-energy barriers to desorption from metals were 22% off, mostly too high, which passes, but is no better than guessing one value for all (rev-vdW-DF2 was 30% off, mostly too low, and misses). Without Au and Ag r²SCAN+rVV10's error is 32%, which would miss. The 31 on bare oxides and graphite were 18% off, which passes (rev-vdW-DF2 was 29% off, and misses). The 20 prefactors of desorption were 1.5 decades off, mostly too high, which only just passes, but is no better than guessing one value for all. The 16 free-energy barriers to a first reaction on metals were 26% off, mostly too low, which misses (rev-vdW-DF2 was 26% off, mostly too low, and misses). The 14 free-energy barriers to a layer's decomposition on metals were 51% off, mostly too high, which misses, and is no better than guessing one value for all (rev-vdW-DF2 was 50% off, and misses). The worst was four times too high, in a perfect layer that left its fragments no free site, and 3 more layers gave no value. The 10 chances that a precursor reacts at a collision were 4.2 decades off, too high in 8, which misses, and is no better than guessing one value for all (rev-vdW-DF2 was 4.0 decades off, too high in 8, and misses). About half of those references are our estimates from the dose that saturates a face, whereas the calculation is for its best site. The 12 chances that H₂ or CH₄ reacts at a collision with a metal were 1.6 decades off, too high in 12, which passes (rev-vdW-DF2 was 1.0 decades off, too high in 10, and passes). The 43 full layers' densities were 27% off, which misses. On metals the outcome was right for 42 of 43 molecules that react on heating, and 18 of 27 that leave whole, which misses. Another 5 of its slowest cases hadn't ended. No rate was checked for a precursor of Mo, Ru or Hf, on a native oxide, or for any precursor on a layer. These are calculated steps on ideal slabs, and no forecast of whether or where a film grows, even where the methods agree. A rule that we built on such steps called 22 of 50 published cases of selective deposition rightly (44%), where always saying “no selectivity” gets 25."], "members": [{"member": "Hf(NEtMe)₄ [tetrakis(ethylmethylamido)hafnium]", "note": "Hf(NEtMe)₄ → C₁₂H₃₁HfN₄* + H*, by C–H scission, on the face's metal atoms. The bound molecule comes within 2.7 Å of its periodic image, so its energy includes that contact. The bound molecule has a bond far longer than in the gas (Hf–N, by 21%), so it's only loosely called whole.", "r²SCAN+rVV10": -2.46, "rev-vdW-DF2": -1.97, "optB88-vdW": -2.33}, {"member": "Hf(NMe₂)₄ [tetrakis(dimethylamido)hafnium]", "note": "Hf(NMe₂)₄ → HfC₆H₁₈N₃* + C₂H₆N*. A path with no barrier was found. The bound molecule has a bond far longer than in the gas (Hf–N, by 20%), so it's only loosely called whole."}, {"member": "HfCl₄ [hafnium tetrachloride]", "note": "HfCl₄ → HfCl₃* + Cl*. A path with no barrier was found."}, {"member": "HfCp(NMe₂)₃ [(cyclopentadienyl)tris(dimethylamido)hafnium]", "note": "HfCp(NMe₂)₃ → Hf(C₅H₅)(NMe₂)₂* + NMe₂*. The bound molecule comes within 2.7 Å of its periodic image, so its energy includes that contact.", "rev-vdW-DF2": -1.24, "optB88-vdW": -1.49}, {"member": "Mo(CO)₆ [hexacarbonylmolybdenum]", "note": "Mo(CO)₆ → Mo(CO)₅* + CO*. A path with no barrier was found."}, {"member": "MoCl₅ [molybdenum pentachloride]", "note": "MoCl₅ → MoCl₄* + Cl*. A path with no barrier was found. Its path starts from a shallow minimum 0.86 eV above the bound molecule in r²SCAN+rVV10, so a molecule that has settled needs at least that much. The face has rearranged under the bound molecule, in that 2 of its Mo–O bonds parted. The binding includes that, and no barrier to it was searched for. The bound molecule has a bond far longer than in the gas (Mo–Cl, by 26%), so it's only loosely called whole."}, {"member": "MoF₆ [molybdenum hexafluoride]", "note": "MoF₆ → MoF₅* + F*. Its top is no saddle, but a structure on the way that stands in for one, so it's rough. The face has rearranged under the bound molecule, in that 2 of its Mo–O bonds parted. The binding includes that, and no barrier to it was searched for.", "r²SCAN+rVV10": -1.64, "rev-vdW-DF2": -1.0, "optB88-vdW": -1.19}, {"member": "MoOCl₄ [tetrachlorooxomolybdenum]", "note": "MoOCl₄ → MoOCl₃* + Cl*. Another proposed path, which might be lower, came to nothing in DFT. The bound molecule has a bond far longer than in the gas (Mo–Cl, by 27%), so it's only loosely called whole. The search for poses also met a reacted state (MoOCl₄ → MoOCl₂* + Cl* + Cl*) at about -4.5 eV in r²SCAN+rVV10, below the bound molecule and every product on the surface that is given. No path to it is given, so the molecule may be held more firmly than these values and rates suggest.", "r²SCAN+rVV10": -3.28, "rev-vdW-DF2": -2.51, "optB88-vdW": -2.64}, {"member": "MoO₂Cl₂ [dichlorodioxomolybdenum]", "note": "MoO₂Cl₂ → MoO₂Cl* + Cl*. Its top has no imaginary vibration among the atoms that were moved, so it's very flat, or needs more of the face to move. The bound molecule has a bond far longer than in the gas (Mo–O, by 23%), so it's only loosely called whole.", "r²SCAN+rVV10": -2.13, "rev-vdW-DF2": -1.7, "optB88-vdW": -1.74}, {"member": "Ru(EtCp)₂ [bis(ethylcyclopentadienyl)ruthenium]", "note": "Ru(EtCp)₂ → C₁₄H₁₇Ru* + H*, by C–H scission, on the face's metal atoms.", "r²SCAN+rVV10": -0.43, "rev-vdW-DF2": -0.23, "optB88-vdW": -0.38}, {"member": "Ru(dmbd)(CO)₃ [tricarbonyl(2,3-dimethylbutadiene)ruthenium]", "note": "Ru(dmbd)(CO)₃ → Ru(dmbd)(CO)₂* + CO*. Its product is only a shoulder just past the saddle, and no settled form of it was found. The face has rearranged under the bound molecule, in that 4 of its Mo–O bonds parted. The binding includes that, and no barrier to it was searched for.", "r²SCAN+rVV10": -2.12, "rev-vdW-DF2": -1.76, "optB88-vdW": -1.73}, {"member": "Ru(tmm)(CO)₃ [tricarbonyl(trimethylenemethane)ruthenium]", "note": "Ru(tmm)(CO)₃ → C₇H₅O₃Ru* + H*, by C–H scission, on the face's metal atoms. Its saddle is very loose, or another motion's. Another reaction is quicker, but mostly turns back (Ru(tmm)(CO)₃ → Ru(CO)₃* + tmm*). The lowest pose, at -1.82 eV in r²SCAN+rVV10, has one of the molecule's own bonds open. It isn't taken as the bound molecule, as a reaction's path opens such a bond on its way. That can be easy, and a molecule that settles in that pose is held more firmly, and may face higher barriers, than is given.", "r²SCAN+rVV10": 0.04, "rev-vdW-DF2": 0.23, "optB88-vdW": 0.09}, {"member": "RuCp₂ [bis(cyclopentadienyl)ruthenium]", "note": "RuCp₂ → C₁₀H₉Ru* + H*, by C–H scission, on the face's metal atoms.", "r²SCAN+rVV10": -0.06, "rev-vdW-DF2": 0.11, "optB88-vdW": 0.04}, {"member": "RuO₄ [ruthenium tetroxide]", "note": "RuO₄ → RuO₃* + O*. One of its bonds parts where no saddle was located, so its saddle is that of another stage. The face has rearranged under the bound molecule, in that 2 of its Mo–O bonds parted. The binding includes that, and no barrier to it was searched for. The bound molecule has a bond far longer than in the gas (Ru–O, by 22%), so it's only loosely called whole.", "r²SCAN+rVV10": -6.77, "rev-vdW-DF2": -5.95, "optB88-vdW": -6.0}]}, {"quantity": "the fastest reaction's barrier from the bound molecule, in eV", "methods_and_checks": ["Plane-wave PAW DFT on slabs in the DFT code. Learned potentials proposed the structures, r²SCAN+rVV10 converged them, and any other method is a single point on those. Energies have no zero-point terms. The fastest of the searched reactions is taken for each member, by transition-state theory at 250 °C and 10 Pa, so its sort can change along the series. No rate can exceed the gas's collisions with a site. A star marks what is bound to the surface, and an amorphous face is one small patch, whose sites may not be typical. A product can fall back until its by-product leaves, or until a further step uses it up, which is assumed to take a second. An H atom that splits off an arriving molecule on a metal is assumed not to return. This method's transition states missed our check against measurements: r²SCAN+rVV10 put 18 of 19, mostly of small molecules on silicon and metals, lower against the gas than experiments do, and was off by 0.38 eV on average (76% of their mean size, or 3.7 decades in a rate at 250 °C), and rev-vdW-DF2 by 0.30 eV (59%). A second check judged r²SCAN+rVV10's mean errors by pass marks that we fixed beforehand. Its measurements are mostly of small molecules, and its desorptions mostly of weakly bound ones, near 200 K. The 55 free-energy barriers to desorption from metals were 22% off, mostly too high, which passes, but is no better than guessing one value for all (rev-vdW-DF2 was 30% off, mostly too low, and misses). Without Au and Ag r²SCAN+rVV10's error is 32%, which would miss. The 31 on bare oxides and graphite were 18% off, which passes (rev-vdW-DF2 was 29% off, and misses). The 20 prefactors of desorption were 1.5 decades off, mostly too high, which only just passes, but is no better than guessing one value for all. The 16 free-energy barriers to a first reaction on metals were 26% off, mostly too low, which misses (rev-vdW-DF2 was 26% off, mostly too low, and misses). The 14 free-energy barriers to a layer's decomposition on metals were 51% off, mostly too high, which misses, and is no better than guessing one value for all (rev-vdW-DF2 was 50% off, and misses). The worst was four times too high, in a perfect layer that left its fragments no free site, and 3 more layers gave no value. The 10 chances that a precursor reacts at a collision were 4.2 decades off, too high in 8, which misses, and is no better than guessing one value for all (rev-vdW-DF2 was 4.0 decades off, too high in 8, and misses). About half of those references are our estimates from the dose that saturates a face, whereas the calculation is for its best site. The 12 chances that H₂ or CH₄ reacts at a collision with a metal were 1.6 decades off, too high in 12, which passes (rev-vdW-DF2 was 1.0 decades off, too high in 10, and passes). The 43 full layers' densities were 27% off, which misses. On metals the outcome was right for 42 of 43 molecules that react on heating, and 18 of 27 that leave whole, which misses. Another 5 of its slowest cases hadn't ended. No rate was checked for a precursor of Mo, Ru or Hf, on a native oxide, or for any precursor on a layer. These are calculated steps on ideal slabs, and no forecast of whether or where a film grows, even where the methods agree. A rule that we built on such steps called 22 of 50 published cases of selective deposition rightly (44%), where always saying “no selectivity” gets 25."], "members": [{"member": "Hf(NEtMe)₄ [tetrakis(ethylmethylamido)hafnium]", "note": "Hf(NEtMe)₄ → C₁₂H₃₁HfN₄* + H*, by C–H scission, on the face's metal atoms. The bound molecule comes within 2.7 Å of its periodic image, so its energy includes that contact. The bound molecule has a bond far longer than in the gas (Hf–N, by 21%), so it's only loosely called whole.", "r²SCAN+rVV10": 0.66, "rev-vdW-DF2": 0.56, "optB88-vdW": 0.54}, {"member": "HfCp(NMe₂)₃ [(cyclopentadienyl)tris(dimethylamido)hafnium]", "note": "HfCp(NMe₂)₃ → Hf(C₅H₅)(NMe₂)₂* + NMe₂*. The bound molecule comes within 2.7 Å of its periodic image, so its energy includes that contact.", "rev-vdW-DF2": 0.24, "optB88-vdW": 0.26}, {"member": "MoF₆ [molybdenum hexafluoride]", "note": "MoF₆ → MoF₅* + F*. Its top is no saddle, but a structure on the way that stands in for one, so it's rough. The face has rearranged under the bound molecule, in that 2 of its Mo–O bonds parted. The binding includes that, and no barrier to it was searched for.", "r²SCAN+rVV10": 0.68, "rev-vdW-DF2": 0.5, "optB88-vdW": 0.54}, {"member": "MoOCl₄ [tetrachlorooxomolybdenum]", "note": "MoOCl₄ → MoOCl₃* + Cl*. Another proposed path, which might be lower, came to nothing in DFT. The bound molecule has a bond far longer than in the gas (Mo–Cl, by 27%), so it's only loosely called whole. The search for poses also met a reacted state (MoOCl₄ → MoOCl₂* + Cl* + Cl*) at about -4.5 eV in r²SCAN+rVV10, below the bound molecule and every product on the surface that is given. No path to it is given, so the molecule may be held more firmly than these values and rates suggest.", "r²SCAN+rVV10": 0.08, "rev-vdW-DF2": 0.01, "optB88-vdW": 0.03}, {"member": "MoO₂Cl₂ [dichlorodioxomolybdenum]", "note": "MoO₂Cl₂ → MoO₂Cl* + Cl*. Its top has no imaginary vibration among the atoms that were moved, so it's very flat, or needs more of the face to move. The bound molecule has a bond far longer than in the gas (Mo–O, by 23%), so it's only loosely called whole.", "r²SCAN+rVV10": 0.41, "rev-vdW-DF2": 0.43, "optB88-vdW": 0.44}, {"member": "Ru(EtCp)₂ [bis(ethylcyclopentadienyl)ruthenium]", "note": "Ru(EtCp)₂ → C₁₄H₁₇Ru* + H*, by C–H scission, on the face's metal atoms.", "r²SCAN+rVV10": 0.71, "rev-vdW-DF2": 0.7, "optB88-vdW": 0.79}, {"member": "Ru(dmbd)(CO)₃ [tricarbonyl(2,3-dimethylbutadiene)ruthenium]", "note": "Ru(dmbd)(CO)₃ → Ru(dmbd)(CO)₂* + CO*. Its product is only a shoulder just past the saddle, and no settled form of it was found. The face has rearranged under the bound molecule, in that 4 of its Mo–O bonds parted. The binding includes that, and no barrier to it was searched for.", "r²SCAN+rVV10": 0.24, "rev-vdW-DF2": 0.23, "optB88-vdW": 0.22}, {"member": "Ru(tmm)(CO)₃ [tricarbonyl(trimethylenemethane)ruthenium]", "note": "Ru(tmm)(CO)₃ → C₇H₅O₃Ru* + H*, by C–H scission, on the face's metal atoms. Its saddle is very loose, or another motion's. Another reaction is quicker, but mostly turns back (Ru(tmm)(CO)₃ → Ru(CO)₃* + tmm*). The lowest pose, at -1.82 eV in r²SCAN+rVV10, has one of the molecule's own bonds open. It isn't taken as the bound molecule, as a reaction's path opens such a bond on its way. That can be easy, and a molecule that settles in that pose is held more firmly, and may face higher barriers, than is given.", "r²SCAN+rVV10": 1.05, "rev-vdW-DF2": 0.92, "optB88-vdW": 0.8}, {"member": "RuCp₂ [bis(cyclopentadienyl)ruthenium]", "note": "RuCp₂ → C₁₀H₉Ru* + H*, by C–H scission, on the face's metal atoms.", "r²SCAN+rVV10": 0.78, "rev-vdW-DF2": 0.78, "optB88-vdW": 0.85}, {"member": "RuO₄ [ruthenium tetroxide]", "note": "RuO₄ → RuO₃* + O*. One of its bonds parts where no saddle was located, so its saddle is that of another stage. The face has rearranged under the bound molecule, in that 2 of its Mo–O bonds parted. The binding includes that, and no barrier to it was searched for. The bound molecule has a bond far longer than in the gas (Ru–O, by 22%), so it's only loosely called whole.", "r²SCAN+rVV10": 0.41, "rev-vdW-DF2": 0.4, "optB88-vdW": 0.41}]}, {"quantity": "the fastest reaction's effective free-energy barrier G at 250 °C and 10 Pa, in eV, such that its rate for a site is (kT/h) exp(−G/kT)", "methods_and_checks": ["Plane-wave PAW DFT on slabs in the DFT code. Learned potentials proposed the structures, r²SCAN+rVV10 converged them, and any other method is a single point on those. Energies have no zero-point terms. The fastest of the searched reactions is taken for each member, by transition-state theory at 250 °C and 10 Pa, so its sort can change along the series. No rate can exceed the gas's collisions with a site. A star marks what is bound to the surface, and an amorphous face is one small patch, whose sites may not be typical. A product can fall back until its by-product leaves, or until a further step uses it up, which is assumed to take a second. An H atom that splits off an arriving molecule on a metal is assumed not to return. This method's transition states missed our check against measurements: r²SCAN+rVV10 put 18 of 19, mostly of small molecules on silicon and metals, lower against the gas than experiments do, and was off by 0.38 eV on average (76% of their mean size, or 3.7 decades in a rate at 250 °C), and rev-vdW-DF2 by 0.30 eV (59%). A second check judged r²SCAN+rVV10's mean errors by pass marks that we fixed beforehand. Its measurements are mostly of small molecules, and its desorptions mostly of weakly bound ones, near 200 K. The 55 free-energy barriers to desorption from metals were 22% off, mostly too high, which passes, but is no better than guessing one value for all (rev-vdW-DF2 was 30% off, mostly too low, and misses). Without Au and Ag r²SCAN+rVV10's error is 32%, which would miss. The 31 on bare oxides and graphite were 18% off, which passes (rev-vdW-DF2 was 29% off, and misses). The 20 prefactors of desorption were 1.5 decades off, mostly too high, which only just passes, but is no better than guessing one value for all. The 16 free-energy barriers to a first reaction on metals were 26% off, mostly too low, which misses (rev-vdW-DF2 was 26% off, mostly too low, and misses). The 14 free-energy barriers to a layer's decomposition on metals were 51% off, mostly too high, which misses, and is no better than guessing one value for all (rev-vdW-DF2 was 50% off, and misses). The worst was four times too high, in a perfect layer that left its fragments no free site, and 3 more layers gave no value. The 10 chances that a precursor reacts at a collision were 4.2 decades off, too high in 8, which misses, and is no better than guessing one value for all (rev-vdW-DF2 was 4.0 decades off, too high in 8, and misses). About half of those references are our estimates from the dose that saturates a face, whereas the calculation is for its best site. The 12 chances that H₂ or CH₄ reacts at a collision with a metal were 1.6 decades off, too high in 12, which passes (rev-vdW-DF2 was 1.0 decades off, too high in 10, and passes). The 43 full layers' densities were 27% off, which misses. On metals the outcome was right for 42 of 43 molecules that react on heating, and 18 of 27 that leave whole, which misses. Another 5 of its slowest cases hadn't ended. No rate was checked for a precursor of Mo, Ru or Hf, on a native oxide, or for any precursor on a layer. These are calculated steps on ideal slabs, and no forecast of whether or where a film grows, even where the methods agree. A rule that we built on such steps called 22 of 50 published cases of selective deposition rightly (44%), where always saying “no selectivity” gets 25."], "members": [{"member": "Hf(NEtMe)₄ [tetrakis(ethylmethylamido)hafnium]", "note": "Hf(NEtMe)₄ → C₁₂H₃₁HfN₄* + H*, by C–H scission, on the face's metal atoms. In r²SCAN+rVV10 that rate is 10^4.1 s⁻¹. By r²SCAN+rVV10 at 250 °C its H could return within a second, so its rate holds only if that H is carried off. Even unreacted, the molecule stays bound for over a second. The bound molecule comes within 2.7 Å of its periodic image, so its energy includes that contact. The bound molecule has a bond far longer than in the gas (Hf–N, by 21%), so it's only loosely called whole."}, {"member": "Hf(NMe₂)₄ [tetrakis(dimethylamido)hafnium]", "note": "Hf(NMe₂)₄ → HfC₆H₁₈N₃* + C₂H₆N*. A path with no barrier was found. In r²SCAN+rVV10 that rate is 10^4.1 s⁻¹. Even unreacted, the molecule stays bound for over a second. The bound molecule has a bond far longer than in the gas (Hf–N, by 20%), so it's only loosely called whole."}, {"member": "HfCl₄ [hafnium tetrachloride]", "note": "HfCl₄ → HfCl₃* + Cl*. A path with no barrier was found. In r²SCAN+rVV10 that rate is 10^4.1 s⁻¹. Even unreacted, the molecule stays bound for over a second."}, {"member": "HfCp(NMe₂)₃ [(cyclopentadienyl)tris(dimethylamido)hafnium]", "note": "HfCp(NMe₂)₃ → Hf(C₅H₅)(NMe₂)₂* + NMe₂*. In r²SCAN+rVV10 that rate is 10^4.1 s⁻¹. The bound molecule comes within 2.7 Å of its periodic image, so its energy includes that contact."}, {"member": "Mo(CO)₆ [hexacarbonylmolybdenum]", "note": "Mo(CO)₆ → Mo(CO)₅* + CO*. A path with no barrier was found. No value is given, since a reaction is crossed far faster than any lasts, so that the rate would rest on what happens next."}, {"member": "MoCl₅ [molybdenum pentachloride]", "note": "MoCl₅ → MoCl₄* + Cl*. A path with no barrier was found. Its path starts from a shallow minimum 0.86 eV above the bound molecule in r²SCAN+rVV10, so a molecule that has settled needs at least that much. In r²SCAN+rVV10 that rate is 10^4.1 s⁻¹. Even unreacted, the molecule stays bound for over a second. The face has rearranged under the bound molecule, in that 2 of its Mo–O bonds parted. The binding includes that, and no barrier to it was searched for. The bound molecule has a bond far longer than in the gas (Mo–Cl, by 26%), so it's only loosely called whole.", "r²SCAN+rVV10": 0.92, "rev-vdW-DF2": 0.92, "optB88-vdW": 0.92}, {"member": "MoF₆ [molybdenum hexafluoride]", "note": "MoF₆ → MoF₅* + F*. Its top is no saddle, but a structure on the way that stands in for one, so it's rough. No value is given, since a reaction is crossed far faster than any lasts, so that the rate would rest on what happens next. Even unreacted, the molecule stays bound for over a second. The face has rearranged under the bound molecule, in that 2 of its Mo–O bonds parted. The binding includes that, and no barrier to it was searched for."}, {"member": "MoOCl₄ [tetrachlorooxomolybdenum]", "note": "MoOCl₄ → MoOCl₃* + Cl*. Another proposed path, which might be lower, came to nothing in DFT. In r²SCAN+rVV10 that rate is 10^3.8 s⁻¹. Even unreacted, the molecule stays bound for over a second. The bound molecule has a bond far longer than in the gas (Mo–Cl, by 27%), so it's only loosely called whole. The search for poses also met a reacted state (MoOCl₄ → MoOCl₂* + Cl* + Cl*) at about -4.5 eV in r²SCAN+rVV10, below the bound molecule and every product on the surface that is given. No path to it is given, so the molecule may be held more firmly than these values and rates suggest.", "r²SCAN+rVV10": 0.95, "rev-vdW-DF2": 0.99, "optB88-vdW": 1.03}, {"member": "MoO₂Cl₂ [dichlorodioxomolybdenum]", "note": "MoO₂Cl₂ → MoO₂Cl* + Cl*. Its top has no imaginary vibration among the atoms that were moved, so it's very flat, or needs more of the face to move. In r²SCAN+rVV10 that rate is 10^4.1 s⁻¹. Even unreacted, the molecule stays bound for over a second. The bound molecule has a bond far longer than in the gas (Mo–O, by 23%), so it's only loosely called whole.", "rev-vdW-DF2": 0.97, "optB88-vdW": 1.1}, {"member": "Ru(EtCp)₂ [bis(ethylcyclopentadienyl)ruthenium]", "note": "Ru(EtCp)₂ → C₁₄H₁₇Ru* + H*, by C–H scission, on the face's metal atoms. In r²SCAN+rVV10 that rate is 10^3.7 s⁻¹. By r²SCAN+rVV10 at 250 °C its H could return within a second, so its rate holds only if that H is carried off.", "r²SCAN+rVV10": 0.97, "rev-vdW-DF2": 1.15, "optB88-vdW": 1.01}, {"member": "Ru(dmbd)(CO)₃ [tricarbonyl(2,3-dimethylbutadiene)ruthenium]", "note": "Ru(dmbd)(CO)₃ → Ru(dmbd)(CO)₂* + CO*. Its product is only a shoulder just past the saddle, and no settled form of it was found. No value is given, since a reaction is crossed far faster than any lasts, so that the rate would rest on what happens next. Even unreacted, the molecule stays bound for over a second. The face has rearranged under the bound molecule, in that 4 of its Mo–O bonds parted. The binding includes that, and no barrier to it was searched for."}, {"member": "Ru(tmm)(CO)₃ [tricarbonyl(trimethylenemethane)ruthenium]", "note": "Ru(tmm)(CO)₃ → C₇H₅O₃Ru* + H*, by C–H scission, on the face's metal atoms. Its saddle is very loose, or another motion's. Another reaction is quicker, but mostly turns back (Ru(tmm)(CO)₃ → Ru(CO)₃* + tmm*). No value is given, since a reaction is crossed far faster than any lasts, so that the rate would rest on what happens next. The lowest pose, at -1.82 eV in r²SCAN+rVV10, has one of the molecule's own bonds open. It isn't taken as the bound molecule, as a reaction's path opens such a bond on its way. That can be easy, and a molecule that settles in that pose is held more firmly, and may face higher barriers, than is given."}, {"member": "RuCp₂ [bis(cyclopentadienyl)ruthenium]", "note": "RuCp₂ → C₁₀H₉Ru* + H*, by C–H scission, on the face's metal atoms. In r²SCAN+rVV10 that rate is 10^1.2 s⁻¹. By r²SCAN+rVV10 at 250 °C its H could return within a second, so its rate holds only if that H is carried off.", "r²SCAN+rVV10": 1.23, "rev-vdW-DF2": 1.39, "optB88-vdW": 1.33}, {"member": "RuO₄ [ruthenium tetroxide]", "note": "RuO₄ → RuO₃* + O*. One of its bonds parts where no saddle was located, so its saddle is that of another stage. No value is given, since a reaction is crossed far faster than any lasts, so that the rate would rest on what happens next. Even unreacted, the molecule stays bound for over a second. The face has rearranged under the bound molecule, in that 2 of its Mo–O bonds parted. The binding includes that, and no barrier to it was searched for. The bound molecule has a bond far longer than in the gas (Ru–O, by 22%), so it's only loosely called whole."}]}]}